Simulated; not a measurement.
{"formula": "C10H14B2Cl4MnN2O4", "space_group": "P-1", "property": "Bader charges", "method": {"name": "r²SCAN+rVV10, with Bader's analysis of the density", "program": "our DFT code", "known_error": "In our tests on over 100 crystals, our DFT code's and VASP's mean charges of an element differed by 0.01 e in the median, and by about 0.3 e at most, in perchlorates, where our DFT code's match a calculation with all the electrons."}, "notes": ["Sites are numbered by element in the order of the structure's list, and are given only where an element's atoms differ by 0.05 e or more.", "A Bader charge is not an oxidation state: in a salt it's usually smaller, and in an alloy it also counts how the atoms share the space.", "Our own script averages the atoms' charges, and gives any maximum of the density on a bond between two like atoms of a non-metal or metalloid to those atoms.", "The remaining notes are on the crystal's structure and ground state.", "Without a U, the gap in r²SCAN+rVV10 of a compound with moments on an open d shell can be several times too narrow.", "r²SCAN+rVV10 can choose the wrong magnetic order, or give one to a crystal that really has none."], "values": {"mean_charges_e": {"N": -1.36, "H": 0.34, "Mn": 1.44, "B": 2.31, "C": 0.07, "O": -1.45, "Cl": -0.75}, "charges_of_unlike_sites_e": {"H1": 0.63, "H2": 0.64, "H3": 0.1, "H4": 0.15, "H5": 0.52, "H6": 0.15, "H7": 0.17, "C1": -0.6, "C2": 0.0, "C3": 0.0, "C4": 0.48, "C5": 0.48}, "mean_basin_volumes_Å3": {"N": 12.6, "H": 3.8, "Mn": 11.3, "B": 2.0, "C": 10.7, "O": 18.0, "Cl": 29.7}}, "structure": {"cell": {"a": 3.678, "b": 7.844, "c": 13.992, "alpha": 84.79, "beta": 81.95, "gamma": 79.9}, "sites": [["N", "2i", 0.4796, 0.3816, 0.7826], ["H", "2i", 0.0509, 0.0438, 0.309], ["H", "2i", 0.1118, 0.1102, 0.5451], ["H", "2i", 0.3057, 0.5137, 0.4508], ["H", "2i", 0.325, 0.2258, 0.2009], ["H", "2i", 0.4069, 0.2774, 0.827], ["H", "2i", 0.5075, 0.7559, 0.3369], ["H", "2i", 0.4759, 0.5213, 0.9006], ["Mn", "1a", 0, 0, 0], ["B", "2i", 0.1855, 0.1925, 0.4078], ["C", "2i", 0.303, 0.3469, 0.3361], ["C", "2i", 0.356, 0.499, 0.3738], ["C", "2i", 0.3605, 0.3386, 0.2357], ["C", "2i", 0.4639, 0.6345, 0.3131], ["C", "2i", 0.4725, 0.4767, 0.1774], ["O", "2i", 0.0682, 0.0524, 0.3782], ["O", "2i", 0.2005, 0.2055, 0.5029], ["Cl", "2i", 0.0913, 0.0398, 0.8148], ["Cl", "2i", 0.397, 0.2248, 0.0029]], "relaxed_in": "r²SCAN+rVV10", "starting_structure": "a measured one from the Crystallography Open Database"}, "ground_state": {"method": "r²SCAN+rVV10", "program": "our DFT code", "energy_above_hull_meV_per_atom": 183, "magnetic_order": "antiferromagnetic"}, "run_times": {"this_property": ["Our DFT code, r²SCAN+rVV10 single point with Bader charges (148 atoms, 36 k-points, spin-polarised): 7.1 min on 16 vCPUs (AMD EPYC)."]}}